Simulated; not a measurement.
{"formula": "Ba2MgSi2O7", "space_group": "C2/c", "property": "electric field gradients and quadrupole couplings", "method": {"name": "r²SCAN", "program": "dft", "known_error": "In our tests on 74 crystals, 83 quadrupole couplings of various elements lay typically 10% from the measured ones, and within 25% four times in five, though small ones can be far off."}, "notes": ["The gradients are for atoms at rest. Vzz is the tensor's principal value of largest size. A coupling is the size of eQVzz/h, for the isotope's tabulated quadrupole moment Q (Stone, IAEA, INDC(NDS)-0833, 2021). A site's number counts its element's sites in the structure's order.", "The remaining notes are on the crystal's structure and ground state.", "The gap in r²SCAN is typically 20 to 30% too narrow, by our tests."], "caution": "Some of these results are doubtful; see the notes after them.", "structure": {"cell": {"a": 8.429, "b": 10.739, "c": 8.463, "beta": 110.77}, "sites": [["Ba", "8f", 0.2264, 0.0437, 0.4742], ["Mg", "4e", 0, 0.7417, 0.25], ["Si", "8f", 0.1145, 0.2835, 0.1367], ["O", "4e", 0, 0.3343, 0.25], ["O", "8f", 0.0291, 0.3523, 0.9551], ["O", "8f", 0.1105, 0.1337, 0.132], ["O", "8f", 0.1983, 0.1567, 0.7673]], "relaxed_in": "r²SCAN", "starting_structure": "a calculated one from the Materials Project"}, "values": {"sites": {"Ba": {"Vzz_1e21_V_per_m2": -5.53, "asymmetry": 0.81, "isotope": "137Ba", "quadrupole_coupling_size_MHz": 31.5, "highest_NQR_line_MHz": 17.4}, "Mg": {"Vzz_1e21_V_per_m2": -1.36, "asymmetry": 0.58, "Vzz_axis": "at 42° to its shortest bond (to O)", "isotope": "25Mg", "quadrupole_coupling_size_MHz": 6.54, "highest_NQR_line_MHz": 1.86}, "Si": {"Vzz_1e21_V_per_m2": 3.49, "asymmetry": 0.54}, "O1": {"Vzz_1e21_V_per_m2": 6.87, "asymmetry": 0.08, "isotope": "17O", "quadrupole_coupling_size_MHz": 4.25, "highest_NQR_line_MHz": 1.27}, "O2": {"Vzz_1e21_V_per_m2": 4.33, "asymmetry": 0.21, "isotope": "17O", "quadrupole_coupling_size_MHz": 2.68, "highest_NQR_line_MHz": 0.798}, "O3": {"Vzz_1e21_V_per_m2": 4.0, "asymmetry": 0.23, "isotope": "17O", "quadrupole_coupling_size_MHz": 2.48, "highest_NQR_line_MHz": 0.736}, "O4": {"Vzz_1e21_V_per_m2": 4.16, "asymmetry": 0.31, "isotope": "17O", "quadrupole_coupling_size_MHz": 2.58, "highest_NQR_line_MHz": 0.759}}}, "ground_state": {"method": "r²SCAN", "program": "dft", "energy_above_hull_meV_per_atom": 0, "magnetic_order": "none"}, "notes_on_the_results": {"notes": ["Where the asymmetry is near 1, Vzz's sign and axis say little."]}, "run_times": {"this_property": ["r²SCAN single point with electric field gradients (24 atoms, 120 k-points): 7 s on 16 vCPUs (AMD EPYC)."]}}